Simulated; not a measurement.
{"material": "A free film of monoclinic (P2₁/c) HfO2 with (010) faces, 6 layers of cations thick, at its crystal's own lattice, with 2 × (O replaced by 2 F) on each face of the cell", "series": ["A free film of monoclinic (P2₁/c) HfO2 with (010) faces, 6 layers of cations thick, at its crystal's own lattice, with both faces ended alike. What changes is the ending.", "A free film of HfO2 with faces that come from the fluorite cube's {100}, 6 layers of cations thick, at its crystal's own lattice, with 2 × (O replaced by 2 F) on each face of the cell. What changes is the phase and its face.", "A free film of monoclinic (P2₁/c) HfO2 with (010) faces, 6 layers of cations thick, at its crystal's own lattice, with n × (O replaced by 2 F) on each face of the cell. What changes is the number n.", "A free film of a compound in the phase monoclinic (P2₁/c) with (010) faces, 6 layers of cations thick, at its crystal's own lattice, with 2 × (O replaced by 2 F) on each face of the cell. What changes is the compound."], "method": "Plane-wave PAW DFT in VASP 6.6.1, with static nuclei and a 600 eV cutoff, on a neutral periodic film of Hf12O20F8 with 14 Å of vacuum and a dipole correction. It was cut from the crystal's r²SCAN+rVV10 structure (indexed on a cell of 5.087, 5.183 and 5.249 Å at 90.0°, 99.3° and 90.0°), with a face of 5.087 × 5.249 Å at 80.7°. Energies are on a 2×2 k-mesh that is shifted off Γ. Levels are on a 2×2 one with Γ, which can miss a band's edge, and so are HSE06's energies, as differences from r²SCAN+rVV10's. One-shot HSE06 is HSE06's energy and levels on r²SCAN+rVV10's orbitals, without self-consistency. There is no vibrational energy, substrate or electrode. The learned potential PET-MAD, with an electrostatic term of ours, relaxed 692 arrangements of a face on 2 cuts of the crystal, with the inside held, and then 29 whole films. It also relaxed 3 starts made from the forms that like films take at another thickness or strain, in a smaller cell or in a like compound. With steps from PET-MAD, r²SCAN+rVV10 relaxed 1 structure. No larger cell was searched, and no other phase unless this film or a like one fell into it. Every atom was free, with no symmetry. The other functionals' values are single points on that structure and on its crystal's. By our own marks, a film keeps its phase if at most a twentieth of its middle layers' bonds break, as few are new, and as vectors they lie within 0.42 Å of the crystal's on average. A bond that moves by over 1.2 Å counts as broken.", "known_errors": ["We have no measured energy for this sort of ending.", "The crystals' ionisation energies in HSE06, one-shot or self-consistent, against 9 from photoemission on oxides and GaN: 7% off on average (our mark is 10%), and 3 are too large in size; the changes between them are 71% off (mark 50%), and 24 of 27 go the right way. This missed our marks.", "A search with twice the effort, from another seed, found a lower form, by over 0.02 J/m², in 3 of 34 films with an ending or moved ions that keep their phase. The largest gain was 0.09 J/m², or 8% of their mean surface energy.", "The records give the forms so found, but a film with no such start may have missed as much.", "In PBEsol, Quantum ESPRESSO's energies for each area differ from VASP's by 1.1% on average, in 82 of our bare films.", "On average over the 348 of our bare HfO2 films that had both, one-shot HSE06 differs from self-consistent HSE06 by 0.3% in the energy for each area, +0.05 eV (+0.6%) in the ionisation energy and +0.13 eV (+2.5%) in the gap.", "Another code, our DFT code, with its own PAW files, puts the polar, antipolar and tetragonal crystals' r²SCAN+rVV10 energies over the monoclinic's within 2.1 meV per cation of VASP's, and within 3.5%."], "thickness_at_the_crystal's_density_nm": 1.55, "r²SCAN+rVV10_phase": "Of the 42 bonds that its middle has as cut, it has broken 0, and it has made 0 new. As vectors they lie 0.02 Å from the crystal's. The coordination there is 6.8. So it keeps its phase.", "energies": {"about": "The film's energy over that of its crystal and the gases, for the area of its two faces, so it's their mean. The cell takes up 8 HF and gives off 4 H2O, as free molecules at 0 K.", "surface_energy_J_per_m2": {"r²SCAN+rVV10": -1.054, "r²SCAN": -1.2, "PBEsol": -1.001, "LDA": -1.124, "one-shot HSE06": -1.058, "HSE06": -1.062}, "the_compound's_usual_phase": "monoclinic (P2₁/c)", "the_film's_energy_over_that_phase's_crystal_and_the_gases_meV_per_cation": {"r²SCAN+rVV10": -288.9, "r²SCAN": -328.8, "PBEsol": -274.3, "LDA": -308.1, "one-shot HSE06": -289.9, "HSE06": -291.1}, "coverage": "7.59 × (O replaced by 2 F) per nm²", "energy_of_the_change_from_the_bare_film_eV": {"for": "each (O replaced by 2 F)", "r²SCAN+rVV10": -2.343, "r²SCAN": -2.272, "PBEsol": -2.038, "LDA": -2.349, "one-shot HSE06": -2.048, "HSE06": -2.05, "methods_agree_on_the_sign": "yes"}}, "r²SCAN+rVV10_stress": {"about": "The film's stress beyond its crystal's, as the mean of its two faces. It's positive where a face would shrink, and x is along the cell's first axis.", "surface_stress_N_per_m": {"xx": 0.08, "yy": -0.78, "xy": -0.38}}, "levels_eV": {"the_top's_vacuum_over_the_bottom's": {"r²SCAN+rVV10": 0.0, "r²SCAN": 0.0, "PBEsol": 0.0, "LDA": 0.0, "HSE06": 0.0}, "about_the_edges": "Against the vacuum beside each face. The film's own edges are its last filled and first empty levels, wherever in the film they lie. The crystal's edges are those of the bulk, placed by the mean potential at the middle layers' cations, so they leave out surface states and confinement.", "the_film's_own_edges": {"r²SCAN+rVV10": {"top": {"ionisation_energy": 9.17, "electron_affinity": 4.43}, "bottom": {"ionisation_energy": 9.16, "electron_affinity": 4.43}, "gap": 4.74}, "one-shot HSE06": {"top": {"ionisation_energy": 9.91, "electron_affinity": 3.96}, "bottom": {"ionisation_energy": 9.91, "electron_affinity": 3.96}, "gap": 5.95}, "HSE06": {"top": {"ionisation_energy": 10.02, "electron_affinity": 4.17}, "bottom": {"ionisation_energy": 10.02, "electron_affinity": 4.16}, "gap": 5.85}}, "the_crystal's_edges": {"r²SCAN+rVV10": {"top": {"ionisation_energy": 9.09, "electron_affinity": 4.54}, "bottom": {"ionisation_energy": 9.09, "electron_affinity": 4.53}, "gap": 4.55}, "one-shot HSE06": {"top": {"ionisation_energy": 9.83, "electron_affinity": 4.07}, "bottom": {"ionisation_energy": 9.82, "electron_affinity": 4.07}, "gap": 5.75}, "HSE06": {"top": {"ionisation_energy": 9.94, "electron_affinity": 4.28}, "bottom": {"ionisation_energy": 9.93, "electron_affinity": 4.28}, "gap": 5.66}}, "change_in_the_crystal's_ionisation_energy_from_the_bare_film_as_the_faces'_mean": {"r²SCAN+rVV10": 0.82, "one-shot HSE06": 0.83, "HSE06": 0.91, "methods_agree_on_the_sign": "yes"}}, "r²SCAN+rVV10_structure": {"about": "Coordinations are Hoppe's effective ones, with their weighted bond lengths. An anion's charge is Bader's, with its hydrogens'. A face's anions are those down to 1.2 Å under its outer layer of cations.", "space_group_within_0.05_A": "Pc", "its_cut_leaves_two_like_faces": true, "the_crystal": {"coordination": 6.8, "bond_A": 2.125, "bader_charge_e": 2.65, "anions": ["4 O on 3 cations at 2.08 Å, -1.30 e", "4 O on 4 cations at 2.19 Å, -1.35 e"]}, "layers_of_cations_from_the_top": {"coordination": [6.5, 6.7, 6.8, 6.8, 6.8, 6.5], "bond_A": [2.078, 2.125, 2.124, 2.124, 2.125, 2.078], "bader_charge_e": [2.73, 2.65, 2.65, 2.65, 2.65, 2.73]}, "spacings_between_them_A": [2.608, 2.593, 2.592, 2.593, 2.608], "their_changes_from_the_crystal's_percent": [0.6, 0.1, 0.0, 0.1, 0.6], "each_face's_anions_and_any_foreign_ones_inside": {"top": ["1 F on 1 cation at 1.89 Å, -0.66 e", "3 F on 2 cations at 2.09 Å, -0.72 e", "1 O on 3 cations at 2.08 Å, -1.30 e"], "bottom": ["1 F on 1 cation at 1.89 Å, -0.66 e", "3 F on 2 cations at 2.09 Å, -0.72 e", "1 O on 3 cations at 2.08 Å, -1.30 e"]}, "cell_A": [[5.087, 0.0, 0.0], [0.849, 5.18, 0.0], [0.0, 0.0, 30.3]], "fractional_positions": {"F": "0.0848 0.6581 0.7685; 0.5592 0.9841 0.7520; 0.5872 0.4920 0.7500; 0.0740 0.1577 0.7399; 0.0736 0.6570 0.2599; 0.5873 0.9917 0.2499; 0.5590 0.4838 0.2479; 0.0847 0.1565 0.2315", "Hf": "0.2841 0.7848 0.7234; 0.7211 0.2094 0.7053; 0.7283 0.7126 0.6357; 0.2804 0.2950 0.6208; 0.2810 0.7941 0.5498; 0.7267 0.2105 0.5356; 0.7267 0.7104 0.4643; 0.2810 0.2939 0.4501; 0.2803 0.7947 0.3791; 0.7282 0.2124 0.3642; 0.7210 0.7090 0.2946; 0.2840 0.2844 0.2765", "O": "0.9394 0.8455 0.6857; 0.4471 0.5223 0.6727; 0.4528 0.0233 0.6691; 0.9309 0.3434 0.6561; 0.0757 0.6633 0.6005; 0.5573 0.9832 0.5868; 0.5573 0.4833 0.5843; 0.0766 0.1637 0.5701; 0.9307 0.8412 0.5153; 0.4505 0.5213 0.5015; 0.4505 0.0213 0.4984; 0.9307 0.3412 0.4846; 0.0766 0.6636 0.4298; 0.5573 0.9831 0.4156; 0.5573 0.4831 0.4131; 0.0757 0.1631 0.3994; 0.9309 0.8432 0.3438; 0.4526 0.5230 0.3308; 0.4470 0.0220 0.3272; 0.9393 0.3452 0.3142"}}, "run_times": ["a crystal's r²SCAN+rVV10 relaxation in VASP, with steps from PET-MAD (12 atoms): 473 s on 16 vCPUs (AMD EPYC).", "a search of the faces with the learned potential PET-MAD, 6 runs (36 to 40 atoms): 82 to 227 s each on 16 vCPUs (AMD EPYC, Intel Xeon).", "a film's r²SCAN+rVV10 relaxation in VASP, with steps from PET-MAD, 2 runs (36 to 40 atoms): 463 to 643 s each on 16 vCPUs (AMD EPYC).", "relaxations with the learned potential PET-MAD, 5 runs (36 to 40 atoms): 18 to 42 s each on 8 vCPUs (AMD EPYC, Intel Xeon).", "a film's single points in VASP, in r²SCAN+rVV10, r²SCAN, PBEsol and the LDA, with Bader's charges by critic2, 2 runs (36 to 40 atoms): 526 to 789 s each on 16 vCPUs (AMD EPYC, Intel Xeon).", "a film's one-shot HSE06 single point in VASP, after one in r²SCAN+rVV10, 2 runs (36 to 40 atoms): 325 to 488 s each on 16 vCPUs (AMD EPYC, Intel Xeon).", "a film's HSE06 single point in VASP, after one in r²SCAN+rVV10, 2 runs (36 to 40 atoms): 2,075 to 2,703 s each on 32 vCPUs (Intel Xeon).", "a crystal's single points in VASP, in r²SCAN+rVV10, r²SCAN, PBEsol and the LDA, with Bader's charges by critic2 (12 atoms): 205 s on 8 vCPUs (AMD EPYC).", "a crystal's one-shot HSE06 single point in VASP, after one in r²SCAN+rVV10, 2 runs (12 atoms): 109 to 135 s each on 8 vCPUs (AMD EPYC).", "a crystal's HSE06 single point in VASP, after one in r²SCAN+rVV10 (12 atoms): 406 s on 16 vCPUs (Intel Xeon).", "a crystal's single points in VASP, in r²SCAN+rVV10, r²SCAN, PBEsol and the LDA, with Bader's charges by critic2 (12 atoms): 176 s on 16 vCPUs (AMD EPYC).", "a crystal's HSE06 single point in VASP, after one in r²SCAN+rVV10 (12 atoms): 583 s on 32 vCPUs (AMD EPYC).", "a molecule's r²SCAN+rVV10 relaxation in VASP, and its single points in the other functionals, 2 runs (2 to 3 atoms): 457 to 496 s each on 16 vCPUs (AMD EPYC)."]}